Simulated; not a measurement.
{"formula": "La4Mg5Co2", "space_group": "P2/m", "property": "relaxed structure and formation energy", "method": {"name": "r²SCAN", "program": "dft", "known_error": "On alloys and other crystals with few anions or none in our tests, it missed measured formation enthalpies by 0.05 eV per atom and volumes by 1.5% on average. Its competing phases and elements may have used any of our builds. Put on one zero, their energies agreed within 0.13 meV per atom in nine of ten, but about one magnetic run in fifty ended in another state."}, "notes": ["A learned potential took the relaxation's first steps, and DFT finished it. No distortion of lower symmetry was looked for, except any that an order of spins or orbitals brings, so the crystal may be unstable against one.", "The hull is built from a list of measured and predicted phases of these elements, in the same method. Most of those were relaxed by a learned potential and then loosely by DFT, which in a few left the potential's cell as it was.", "In our tests the cohesive energies of 22 transition metals missed by 0.4 eV per atom on average, and a compound carries its elements' errors in proportion.", "The states at the Fermi level are averaged over about 0.1 eV.", "A label such as La1 counts that element's sites, in the structure's order.", "The formation energy is relative to double hcp La, hcp Mg and ferromagnetic fcc Co (lower in r²SCAN than its usual form).", "Our list of phases has no other structure of this formula, so none was compared.", "r²SCAN puts the magnetic metals Cr, Fe and Co too low in energy beside many of their compounds, so one that has been made can seem unstable, most of all where that element is among its competing phases. In our tests, the formation energies of CoSb, Co₂P, Zr₂Co, HfCo₂, FeGe, FeSi and Cr₃Si lay about 0.1 to 0.2 eV per atom above measured ones, but those of Pt's alloys with Cr or Fe (CrPt₃, FePt, FePt₃ and Fe₃Pt) lay about as far below."], "structure": {"cell": {"a": 8.176, "b": 3.679, "c": 9.902, "beta": 94.85}, "sites": [["La", "2m", 0.3009, 0, 0.5514], ["La", "2m", 0.3357, 0, 0.1688], ["Mg", "1b", 0, 0.5, 0], ["Mg", "2n", 0.0441, 0.5, 0.328], ["Mg", "2n", 0.3123, 0.5, 0.8522], ["Co", "2n", 0.4155, 0.5, 0.3553]], "relaxed_in": "r²SCAN", "before_relaxation": {"source": "a calculated one from the Alexandria database", "space_group": "P2/m", "cell": {"a": 8.133, "b": 3.716, "c": 9.847, "beta": 94.49}, "sites": [["La", "2m", 0.299, 0, 0.5519], ["La", "2m", 0.3327, 0, 0.1654], ["Mg", "1b", 0, 0.5, 0], ["Mg", "2n", 0.0447, 0.5, 0.3282], ["Mg", "2n", 0.3182, 0.5, 0.8513], ["Co", "2n", 0.4215, 0.5, 0.3576]]}}, "values": {"formation_energy_eV_per_atom": 0.018, "energy_above_hull_meV_per_atom": 140, "cohesive_energy_eV_per_atom": 3.05, "band_gap_eV": 0.0, "states_at_fermi_level_per_eV_per_atom": 0.76, "unenhanced_sommerfeld_coefficient_mJ_per_K2_per_mol_of_atoms": 1.79, "density_g_per_cm3": 4.45, "volume_Å3_per_atom": 26.98, "magnetic_order": "none", "dimensions_of_bonding": 3, "is_polar": false, "nearest_neighbours_Å": {"La–Co": 2.65, "Mg–Co": 3.03, "Mg–Mg": 3.05}, "neighbours": {"La1": "4 Co (2 at 2.89 and 2 at 3.04 Å), 6 Mg (2 at 3.45, 2 at 3.50 and 2 at 3.65 Å) and 5 La at 3.49 to 3.89 Å", "La2": "2 Co at 2.65 Å (88° apart), 8 Mg at 3.44 to 3.63 Å and 4 La (2 at 3.68, 1 at 3.82 and 1 at 3.89 Å)", "Mg1": "6 Mg (2 at 3.05, 2 at 3.24 and 2 at 3.68 Å) and 4 La at 3.60 Å", "Mg2": "1 Co at 3.03 Å, 5 Mg at 3.24 to 3.68 Å and 6 La (2 at 3.45, 2 at 3.49 and 2 at 3.65 Å)", "Mg3": "4 Mg (1 at 3.05, 1 at 3.29 and 2 at 3.68 Å), 1 Co at 3.15 Å and 6 La (2 at 3.44, 2 at 3.50 and 2 at 3.63 Å)", "Co": "6 La (2 at 2.65, 2 at 2.89 and 2 at 3.04 Å), 2 Mg at 3.03 and 3.15 Å and 1 Co at 3.07 Å"}, "lowest_mixture_of_other_formulas": [{"formula": "LaCo", "space_group": "P6_3/mmc", "share_of_atoms": 0.364, "formation_energy_eV_per_atom": -0.07, "structure_is_from": "our own calculations"}, {"formula": "LaMg3", "space_group": "Fm-3m", "share_of_atoms": 0.364, "formation_energy_eV_per_atom": -0.152, "structure_is_from": "the Materials Project"}, {"formula": "LaMg2", "space_group": "Fd-3m", "share_of_atoms": 0.273, "formation_energy_eV_per_atom": -0.15, "structure_is_from": "the Materials Project"}], "energy_above_that_mixture_meV_per_atom": 140}, "notes_on_the_results": {"notes": ["No lower state came from starting with parallel or opposed spins. The first, coarse run had moments, which died in the relaxation."]}, "run_times": {"relaxation_and_ground_state": ["The learned potential PET-OMat, first guess at the structure, which DFT may not use (11 atoms): 9 s on 4 vCPUs (AMD EPYC).", "r²SCAN single point, 4 runs (11 atoms): from 20 s (168 k-points, light settings) to 44 s (36 k-points, spin-polarised) on 4 vCPUs (AMD EPYC), summing to 1.8 min.", "r²SCAN single point, 10 runs: from 9 s (11 atoms, 192 k-points, light settings) to 39 s (22 atoms, 84 k-points, spin-polarised, light settings) on 16 vCPUs, summing to 3.9 min.", "r²SCAN relaxation, 3 runs (11 atoms): from 31 s (280 k-points, 6 steps) to 75 s (120 k-points, spin-polarised, 8 steps) on 16 vCPUs (AMD EPYC), summing to 2.7 min.", "r²SCAN single point with band energies (11 atoms, 160 k-points, bands at 226 k-points): 21 s on 16 vCPUs (AMD EPYC).", "Together these used 2.0 vCPU-hours."]}}